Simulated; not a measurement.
{"formula": "GdCrI6", "space_group": "C2", "property": "effective masses", "method": {"name": "r²SCAN+U+rVV10 without spin–orbit coupling or phonons, as the bare bands' conductivity masses, averaged over each edge's carriers at 300 K", "program": "The DFT code and BoltzTraP2 26.3.1", "known_error": "We have no test on magnets, whose masses depend strongly on the functional and the U."}, "notes": ["The layers lie in the ab plane.", "A carrier's mass is the harmonic mean over directions.", "The distance to the next band is the least at one k-point, among the states within 0.1 eV of the edge.", "A density-of-states mass is that of one band with both spins which would hold as many carriers.", "Spin–orbit coupling on its heavy atoms can change the masses markedly.", "The moments are held in their order, which a real crystal may have lost at 300 K. Another order, even of nearly the same energy, can halve or double a heavy mass.", "These masses can depend strongly on the U, and with the same U two codes differed by a quarter in one of our tests. Real carriers in such a crystal may hop as small polarons, which are left out.", "Coordinates of k are in the reciprocal axes of the conventional cell.", "The remaining notes are on the crystal's structure and ground state.", "In our tests on five chlorides and bromides, the gap in r²SCAN with a U was up to 1.5 eV too narrow.", "With spin–orbit coupling a gap in r²SCAN+U+rVV10 is usually too narrow, so it needn't be nearer the real one than the gap without.", "r²SCAN+U+rVV10 can choose the wrong magnetic order, or give one to a crystal that really has none."], "caution": "Some of these results are doubtful; see the notes after them.", "values": {"electron_mass_mₑ": 2.2, "electron_masses_by_direction_mₑ": {"at 8° from [101]": 1.0, "along b": 3.1, "at 7° from [10−1]": 12}, "electron_mass_within_layers_mₑ": 3.3, "electron_density_of_states_mass_mₑ": 2.4, "effective_density_of_conduction_states_at_300_K_per_cm3": 9.2e+19, "conduction_bottom_at": "zone-boundary point k = (0, 1, 0.5)", "distance_to_the_next_conduction_band_of_its_spin_eV": 0.1, "distance_to_the_conduction_bottom_of_the_other_spin_eV": 1.2, "hole_mass_mₑ": 1.6, "hole_masses_by_direction_mₑ": {"at 9° from [101]": 0.78, "at 8° from [10−1]": 3.0, "along b": 3.5}, "hole_mass_within_layers_mₑ": 2.4, "hole_density_of_states_mass_mₑ": 1.5, "effective_density_of_valence_states_at_300_K_per_cm3": 4.7e+19, "valence_top_at": "zone-boundary point k = (0, 1, 0)", "distance_to_the_next_valence_band_of_its_spin_eV": 0.01, "distance_to_the_valence_top_of_the_other_spin_eV": 0.11}, "structure": {"cell": {"a": 7.275, "b": 12.592, "c": 7.213, "beta": 109.33}, "sites": [["Gd", "2a", 0, 0, 0], ["Cr", "2a", 0, 0.6674, 0], ["I", "4c", 0.2338, 0.8197, 0.2469], ["I", "4c", 0.2287, 0.6695, 0.7613], ["I", "4c", 0.2303, 0.5136, 0.2438]], "relaxed_in": "r²SCAN+U+rVV10 (U = 1 eV on Cr)", "starting_structure": "a calculated one from the Open Quantum Materials Database"}, "ground_state": {"method": "r²SCAN+U+rVV10", "program": "dft", "energy_above_hull_meV_per_atom": 30, "magnetic_order": "ferromagnetic", "kind_of_order_is_decided_in_this_method": false}, "notes_on_the_results": {"notes": ["HSE06 puts the valence top at Γ, so the holes' masses may differ from these.", "The remaining notes are on the crystal's structure and ground state.", "The magnetic order is undecided, since the lowest states are too close to rank with confidence.", "The gap depends on the order: in r²SCAN+U+rVV10 and on the same k-points, another state, with opposed spins and no net moment, has a gap that is 0.22 eV wider."]}, "run_times": {"this_property": ["r²SCAN+U+rVV10 single point with band energies, 6 runs (8 atoms, 192 k-points, spin-polarised): from 30 s (bands at 257 k-points) to 2.4 min (bands at 320 k-points) on 16 vCPUs, summing to 9.3 min.", "BoltzTraP2, band interpolation and Boltzmann transport (8 atoms, 10 bands, 614 irreducible k-points): 25 s on 4 vCPUs (AMD EPYC).", "Together these used 2.5 vCPU-hours."]}}